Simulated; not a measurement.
{"formula": "Nb2RuB2", "space_group": "P4/mbm", "property": "Bader charges", "method": {"name": "r²SCAN, with Bader's analysis of the density", "program": "our DFT code", "known_error": "In our tests on over 100 crystals, our DFT code's and VASP's mean charges of an element differed by 0.01 e in the median, and by about 0.3 e at most, in perchlorates, where our DFT code's match a calculation with all the electrons."}, "notes": ["A Bader charge is not an oxidation state: in a salt it's usually smaller, and in an alloy it also counts how the atoms share the space.", "Our own script averages the atoms' charges, and gives any maximum of the density on a bond between two like atoms of a non-metal or metalloid to those atoms.", "Electrons between the atoms, as in an electride, count as an atom's unless the density has a maximum there."], "values": {"mean_charges_e": {"Nb": 1.38, "Ru": -0.65, "B": -1.05}, "mean_basin_volumes_Å3": {"Nb": 11.9, "Ru": 15.8, "B": 9.8}}, "structure": {"cell": {"a": 5.859, "c": 3.454}, "sites": [["Nb", "4g", 0.1765, 0.6765, 0], ["Ru", "2b", 0, 0, 0.5], ["B", "4h", 0.3865, 0.8865, 0.5]], "relaxed_in": "r²SCAN", "starting_structure": "a calculated one from the Alexandria database"}, "ground_state": {"method": "r²SCAN", "program": "our DFT code", "energy_above_hull_meV_per_atom": 44, "magnetic_order": "none"}, "run_times": {"this_property": ["Our DFT code, r²SCAN single point with Bader charges (10 atoms, 720 k-points): 46 s on 4 vCPUs (Intel Xeon)."]}}